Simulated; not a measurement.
{"material": "amorphous SiO₂/largely crystalline HfO₂ with an oxide layer of 75% Gd and 25% Be", "family": "dipole layers between amorphous silica and largely crystalline hafnia", "design": {"dopant": "Be", "codopant": "Gd", "share": 75}, "added_cations_1e14_per_cm2": {"Be": 1.81, "Gd": 5.44}, "method": "Learned potentials made this structure. NEP89 quenched the two films, and PET-MAD relaxed them, and then, with every mass set to 25 u, melted the middle of the stack at 5000 K, held it at 3200 K for 4.5 ps, cooled it to 1400 K in 9 ps and then to 100 K, and relaxed it. r²SCAN in VASP at 420 eV (PAW, Γ point, dipole correction) then relaxed it for up to 12 steps, towards 0.12 eV/Å. Atoms tagged 0 stayed where the potentials put them, and those tagged 2 moved as one body. A threshold shift is the vacuum step of a blank, which is the same stack with a layer of HfO₂, less this stack's. The learned potential is poor for open 4f shells, so it melted Y in place of Gd, and only the DFT relaxation tells the two apart. There Gd is trivalent, with its 4f electrons held in the core, so their levels are left out of the gap. Our DFT code has no PAW file of Eu, Gd or Yb with 4f in the core, so VASP calculated these cells. The undoped ones are our DFT code's.", "check_against_measurements": "This method missed its check: for six elements, differences between mean shifts were 0.32 V off, where 0.25 was allowed and predicting no change gives 0.44. That supports a large change's direction, and not its size. The other quantities are unchecked. No measured shift was compared for Be. Measured with Gd alone, in other stacks: about −0.35 V from a cap of unknown dose, though +0.11 V without the gate's silicon overlayer (Caraveo-Frescas et al., Applied Physics Letters, 2012).", "limits": "There is no silicon channel, gate metal or fixed charge, and the layer was put at the interface by hand. The potentials have no explicit long-range electrostatics. PET-MAD's energies favour large dipoles more than r²SCAN's do, so it probably exaggerates differences between layers. The slab's free faces can set its gap. The melt's height is fixed by an assumed volume for each oxide, which the added thickness mostly repeats.", "note": "This is one small glass. Its step scatters from glass to glass by 0.6 to 1.2 V, depending on the layer, so only the mean of many is a prediction. A state's shares are of its weight inside VASP's PAW spheres, and another division would give other shares.", "zero_of_the_shifts": "The blank only adds HfO₂ to HfO₂, which should shift nothing, yet its vacuum step lies 0.26 ± 0.05 V from that of the stack with no layer, for an unknown cause. So the zero of these shifts is unsure by about that much, and those from the blank were mostly more negative than the measured ones.", "threshold_shift_of_all_cells_V": {"mean": -0.339, "standard_error": 0.062, "cells": 125, "mean_from_the_stack_with_no_layer": -0.072}, "r2SCAN": {"vacuum_step_hafnia_less_silica_eV": -2.377, "slab_gap_eV": 3.688, "highest_filled_state_shares": {"O": 0.95, "Si": 0.01, "Hf": 0.0, "Gd": 0.04, "Be": 0.0}, "lowest_empty_state_shares": {"O": 0.15, "Si": 0.0, "Hf": 0.85, "Gd": 0.0, "Be": 0.0}, "threshold_shift_V": 0.682, "largest_force_left_eV_per_angstrom": 0.177, "dopants": {"Be": {"effective_coordination_number": 3.41, "oxygen_bond_angstrom": 1.607, "share_of_its_oxygens_on_Si": 0.83, "share_of_its_oxygens_on_Hf": 0.33}, "Gd": {"effective_coordination_number": 5.3, "oxygen_bond_angstrom": 2.265, "share_of_its_oxygens_on_Si": 0.62, "share_of_its_oxygens_on_Hf": 0.46}}, "Si_O_Si_bridges": 37, "oxygens_on_one_Si": 22, "O_O_bonds": 0}, "structure_from_the_learned_potentials": {"cell_angstrom": [10.5, 10.5, 29.0], "elements": "O O O O O Si Si O O O O O O O Si O O Si O O O Si Si Si Si O O Si O O O Si O Si O O O O O O O Si O O O Si O Si O O Si Si O O Si O Si O O Si Si O O O Si O Si O O Si O Si O O O O Hf Hf O Hf Hf O O O O O O O O Hf O O Hf Hf O Hf O Hf Hf O O O Hf O Hf Hf O Hf O Hf O O O O Hf O Hf Hf O Hf O Hf O Hf O O O O O O O O O O O O O O O Hf Hf Hf O O Gd Gd Gd Be O Be O Gd O Gd O O O O Gd O O O O", "tags": "0001000011000001111000010111010011111001001001101011111011010011100111102112122122111112222121222111112112221121221212221112111222121122212121121111111111111111111", "positions_angstrom": [[8.595, 2.858, 5.256], [7.49, 2.323, 7.566], [4.572, 2.184, 7.851], [4.307, 5.584, 12.043], [8.938, 7.068, 8.508], [7.246, 3.088, 6.157], [4.482, 1.883, 6.262], [7.182, 4.684, 6.44], [4.465, 3.811, 14.48], [4.129, 0.364, 9.826], [0.291, 10.341, 7.921], [3.583, 8.041, 5.804], [9.866, 8.601, 6.214], [5.073, 6.066, 6.368], [10.054, 2.414, 5.858], [10.387, 4.224, 11.627], [3.847, 6.283, 15.551], [4.9, 1.771, 9.461], [6.389, 1.507, 9.951], [5.875, 2.416, 5.577], [7.478, 7.368, 6.406], [3.532, 6.531, 6.408], [8.811, 2.454, 8.488], [3.634, 7.256, 11.818], [6.568, 6.095, 6.943], [9.051, 3.73, 9.402], [1.924, 9.53, 10.288], [0.949, 3.761, 12.736], [2.935, 6.519, 7.929], [3.397, 5.103, 9.941], [10.207, 0.818, 5.52], [3.209, 9.513, 6.392], [2.433, 3.646, 12.072], [7.905, 7.757, 12.26], [0.778, 10.465, 12.684], [0.464, 2.375, 13.415], [9.016, 1.147, 9.397], [2.65, 5.409, 5.595], [6.499, 6.269, 8.564], [9.554, 7.61, 12.371], [4.184, 0.282, 6.016], [2.167, 3.931, 6.136], [0.788, 5.434, 9.494], [8.343, 9.506, 8.033], [10.048, 2.59, 7.468], [7.761, 6.721, 9.58], [2.499, 0.798, 17.726], [9.527, 10.202, 8.93], [8.66, 5.775, 10.546], [0.786, 3.398, 5.432], [3.691, 4.223, 11.239], [10.092, 1.04, 13.103], [9.803, 9.332, 10.255], [4.118, 8.2, 10.51], [9.932, 4.815, 10.197], [2.064, 4.099, 7.77], [3.358, 9.439, 9.624], [1.695, 2.521, 16.045], [1.741, 9.798, 5.796], [5.137, 2.334, 14.783], [8.673, 8.107, 7.238], [3.147, 9.31, 7.994], [7.285, 6.588, 13.161], [6.776, 9.386, 16.451], [7.488, 7.935, 16.283], [3.262, 2.797, 5.731], [2.335, 5.307, 8.841], [7.286, 7.809, 10.712], [7.649, 9.267, 12.936], [2.507, 1.126, 16.077], [4.147, 7.763, 13.279], [0.245, 10.005, 6.33], [3.947, 2.752, 23.677], [8.004, 7.518, 17.791], [5.084, 2.771, 19.978], [1.505, 2.751, 23.738], [9.08, 0.848, 19.61], [2.655, 4.5, 23.312], [9.155, 8.0, 21.723], [1.177, 9.718, 18.413], [0.066, 6.25, 22.213], [9.196, 9.756, 23.674], [5.004, 4.586, 18.003], [2.562, 6.353, 19.641], [2.55, 9.794, 19.852], [5.064, 9.828, 20.069], [2.525, 2.74, 19.693], [9.195, 2.755, 23.676], [6.754, 2.753, 23.73], [2.654, 1.0, 23.311], [6.435, 1.003, 21.912], [7.505, 4.271, 18.386], [7.901, 4.502, 23.305], [1.136, 6.32, 18.129], [1.505, 9.749, 23.736], [0.068, 2.752, 22.207], [9.157, 1.009, 21.72], [0.696, 8.743, 11.587], [3.708, 1.059, 19.608], [6.558, 6.606, 16.09], [2.362, 4.606, 17.83], [10.359, 9.697, 20.098], [2.654, 7.999, 23.313], [2.559, 8.226, 17.766], [9.037, 7.935, 19.579], [5.316, 6.253, 22.203], [6.43, 4.503, 21.914], [7.901, 8.002, 23.305], [8.681, 8.149, 15.188], [3.649, 4.538, 19.529], [3.907, 1.003, 21.726], [5.354, 8.032, 18.284], [6.754, 6.253, 23.729], [3.948, 9.755, 23.683], [6.358, 6.167, 18.36], [3.906, 8.007, 21.726], [3.779, 8.036, 19.56], [7.904, 1.003, 23.303], [1.183, 1.002, 21.922], [0.07, 9.75, 22.207], [7.762, 6.31, 19.889], [9.042, 4.675, 19.612], [7.858, 9.608, 19.59], [5.317, 2.752, 22.204], [10.279, 4.735, 18.032], [10.385, 0.805, 18.104], [9.921, 2.769, 19.968], [1.181, 4.503, 21.926], [1.507, 6.25, 23.744], [3.95, 6.253, 23.68], [1.016, 8.339, 14.036], [6.755, 9.753, 23.731], [5.05, 6.201, 20.035], [10.352, 6.285, 20.046], [9.152, 4.508, 21.721], [3.903, 4.506, 21.723], [9.196, 6.252, 23.685], [7.5, 1.373, 18.539], [1.183, 7.997, 21.924], [6.301, 9.943, 18.334], [5.316, 9.753, 22.208], [6.13, 2.795, 18.005], [9.666, 0.05, 14.409], [6.432, 8.004, 21.914], [10.232, 6.67, 14.319], [0.963, 2.816, 18.149], [2.776, 8.053, 15.385], [8.566, 9.435, 14.23], [8.839, 1.388, 12.231], [0.739, 9.865, 14.315], [4.419, 2.943, 10.568], [2.578, 4.581, 15.568], [10.495, 8.08, 18.135], [6.889, 0.744, 11.896], [6.134, 2.6, 16.06], [3.94, 1.316, 15.366], [2.023, 7.173, 11.717], [1.172, 6.465, 16.079], [5.42, 5.953, 14.137], [1.779, 10.286, 15.491], [5.019, 0.98, 18.061], [5.838, 1.671, 13.511], [1.002, 4.854, 13.928]]}, "structure_after_r2SCAN": {"cell_angstrom": [10.5, 10.5, 29.0], "elements": "O O O O O Si Si O O O O O O O Si O O Si O O O Si Si Si Si O O Si O O O Si O Si O O O O O O O Si O O O Si O Si O O Si Si O O Si O Si O O Si Si O O O Si O Si O O Si O Si O O O O Hf Hf O Hf Hf O O O O O O O O Hf O O Hf Hf O Hf O Hf Hf O O O Hf O Hf Hf O Hf O Hf O O O O Hf O Hf Hf O Hf O Hf O Hf O O O O O O O O O O O O O O O Hf Hf Hf O O Gd Gd Gd Be O Be O Gd O Gd O O O O Gd O O O O", "tags": "0001000011000001111000010111010011111001001001101011111011010011100111102112122122111112222121222111112112221121221212221112111222121122212121121111111111111111111", "positions_angstrom": [[8.595, 2.858, 5.256], [7.49, 2.323, 7.566], [4.572, 2.184, 7.851], [4.407, 5.644, 11.949], [8.938, 7.068, 8.508], [7.246, 3.088, 6.157], [4.482, 1.883, 6.262], [7.182, 4.684, 6.44], [4.601, 3.985, 14.306], [4.405, 0.312, 9.78], [0.291, 10.341, 7.921], [3.583, 8.041, 5.804], [9.866, 8.601, 6.214], [5.073, 6.066, 6.368], [10.054, 2.414, 5.858], [10.436, 4.285, 11.598], [4.033, 6.521, 15.429], [4.958, 1.828, 9.432], [6.482, 1.785, 9.878], [5.875, 2.416, 5.577], [7.478, 7.368, 6.406], [3.532, 6.531, 6.408], [8.811, 2.454, 8.488], [3.74, 7.292, 11.697], [6.568, 6.095, 6.943], [9.081, 3.73, 9.399], [2.129, 9.678, 10.358], [0.989, 3.898, 12.729], [2.935, 6.519, 7.929], [3.402, 5.068, 9.923], [10.207, 0.818, 5.52], [3.209, 9.513, 6.392], [2.499, 3.761, 12.15], [8.069, 7.87, 12.178], [0.832, 10.674, 12.569], [0.512, 2.539, 13.45], [8.998, 1.139, 9.4], [2.65, 5.409, 5.595], [6.499, 6.269, 8.564], [9.708, 7.695, 12.222], [4.184, 0.282, 6.016], [2.167, 3.931, 6.136], [0.791, 5.474, 9.474], [8.343, 9.506, 8.033], [10.048, 2.59, 7.468], [7.759, 6.722, 9.571], [2.617, 1.051, 17.535], [9.527, 10.202, 8.93], [8.645, 5.77, 10.54], [0.786, 3.398, 5.432], [3.741, 4.242, 11.237], [10.156, 1.235, 13.028], [9.91, 9.37, 10.245], [4.227, 8.166, 10.367], [9.94, 4.842, 10.171], [2.064, 4.099, 7.77], [3.498, 9.467, 9.584], [1.867, 2.759, 15.844], [1.741, 9.798, 5.796], [5.269, 2.516, 14.621], [8.673, 8.107, 7.238], [3.147, 9.31, 7.994], [7.572, 6.72, 13.189], [6.867, 9.679, 16.26], [7.579, 8.223, 16.137], [3.262, 2.797, 5.731], [2.335, 5.307, 8.841], [7.334, 7.848, 10.69], [7.816, 9.39, 12.824], [2.637, 1.346, 15.883], [4.307, 7.874, 13.116], [0.245, 10.005, 6.33], [4.025, 3.066, 23.426], [8.098, 7.832, 17.638], [5.181, 3.08, 19.761], [1.583, 3.065, 23.486], [9.181, 1.143, 19.366], [2.732, 4.815, 23.061], [9.233, 8.314, 21.472], [1.279, 10.0, 18.186], [0.144, 6.564, 21.962], [9.273, 10.07, 23.422], [5.112, 4.872, 17.793], [2.68, 6.649, 19.44], [2.646, 10.087, 19.636], [5.164, 10.146, 19.839], [2.636, 3.029, 19.461], [9.273, 3.069, 23.425], [6.831, 3.067, 23.479], [2.732, 1.314, 23.06], [6.512, 1.317, 21.661], [7.605, 4.57, 18.187], [7.978, 4.816, 23.053], [1.268, 6.624, 17.93], [1.583, 10.063, 23.485], [0.146, 3.066, 21.956], [9.235, 1.323, 21.468], [0.837, 8.878, 11.559], [3.797, 1.346, 19.378], [6.68, 6.87, 15.976], [2.467, 4.904, 17.649], [10.461, 10.003, 19.865], [2.732, 8.313, 23.062], [2.667, 8.499, 17.588], [9.148, 8.241, 19.355], [5.394, 6.567, 21.952], [6.508, 4.817, 21.662], [7.979, 8.316, 23.054], [8.807, 8.413, 15.1], [3.754, 4.832, 19.303], [3.985, 1.317, 21.474], [5.472, 8.34, 18.102], [6.832, 6.567, 23.478], [4.025, 10.069, 23.432], [6.467, 6.456, 18.172], [3.984, 8.321, 21.475], [3.876, 8.338, 19.327], [7.982, 1.317, 23.052], [1.26, 1.316, 21.67], [0.148, 10.064, 21.955], [7.878, 6.61, 19.683], [9.146, 4.993, 19.374], [7.976, 9.916, 19.35], [5.394, 3.066, 21.953], [10.375, 5.073, 17.8], [10.478, 1.069, 17.871], [10.001, 3.075, 19.729], [1.258, 4.817, 21.675], [1.585, 6.564, 23.493], [4.028, 6.567, 23.429], [1.093, 8.555, 13.855], [6.833, 10.067, 23.48], [5.15, 6.496, 19.811], [10.459, 6.594, 19.823], [9.23, 4.823, 21.47], [3.981, 4.821, 21.472], [9.273, 6.566, 23.433], [7.592, 1.671, 18.338], [1.26, 8.311, 21.673], [6.405, 10.266, 18.133], [5.394, 10.068, 21.956], [6.237, 3.098, 17.815], [9.752, 0.246, 14.328], [6.51, 8.318, 21.663], [10.25, 6.836, 14.22], [1.046, 3.105, 17.908], [2.931, 8.29, 15.166], [8.672, 9.649, 14.128], [8.908, 1.613, 12.167], [0.822, 10.074, 14.175], [4.359, 2.898, 10.59], [2.722, 4.831, 15.379], [10.608, 8.367, 17.92], [6.992, 0.866, 11.745], [6.258, 2.842, 15.889], [4.081, 1.483, 15.189], [2.126, 7.247, 11.664], [1.346, 6.748, 15.904], [5.597, 6.097, 14.004], [1.862, 10.515, 15.341], [5.122, 1.294, 17.857], [5.977, 1.83, 13.374], [1.021, 5.032, 13.878]]}, "run_times": ["melt and quench of 2 cells with the learned potential PET-MAD, 64 runs (163 atoms): 2,070 to 7,181 s each on 4 vCPUs (AMD EPYC, Intel Xeon).", "r²SCAN relaxation in VASP, 127 runs (163 atoms): 736 to 7,932 s each on 16 vCPUs (AMD EPYC, Intel Xeon).", "HSE06 single point in VASP, 4 runs (163 atoms): 1,262 to 3,246 s each on 16 vCPUs (AMD EPYC)."]}